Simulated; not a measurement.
{"subject": "3C-SiC with Sb on 1.56% of the C sites (7.6×10²⁰ cm⁻³)", "series": ["Dopants on 1.56% of the C sites of 3C-SiC (7.6×10²⁰ cm⁻³)", "Sb on C in 3C-SiC"], "host": {"name": "3C-SiC", "space_group": "F-43m", "conventional_vectors_ang": {"a": [4.357, 0.0, 0.0], "b": [0.0, 0.0, 4.357], "c": [0.0, -4.357, 0.0]}, "about": "Its lattice was relaxed beforehand in our DFT code, with r²SCAN.", "conduction_edge_at": "X", "valence_edge_at": "Γ"}, "cell": {"about": "One neutral dopant in a periodic cell with the undoped lattice, so the dopants form an ordered array, all of them substitutional, with no pairs, clusters or compensating defects. It doesn't show whether so much can be dissolved, or how much of it would be active in a real sample. In particular, one neutral dopant can't form a negative DX centre by taking another's electron.", "formula": "Si64C63Sb", "nearest_dopants_apart_ang": 12.3, "vectors_ang": [[0.0, 8.713, 8.713], [8.713, 0.0, 8.713], [8.713, 8.713, 0.0]]}, "structure": {"method": "r²SCAN in VASP 6.6.1 (our patched build), on a k-mesh of 3×3×3, through Γ, with our own optimiser. PBEsol first relaxed 6 starts with no symmetry in a cell of 64 atoms: the dopant on its site, with its neighbours moved out or in, with a bond broken in either of two ways, and shaken. r²SCAN then relaxed the lowest few there, each with the symmetry that it nearly had, and the best once more with no symmetry and a bond stretched. The lowest, and up to three others that might be lower at this concentration, were then relaxed in this cell. A form with less symmetry is taken only if it's lower by about 0.03 eV. In r²SCAN, a dopant whose valence differs from the replaced atom's began with a moment, and unless one is given lost it, or was lower without it. A hybrid's own relaxation, which wasn't run, might trap a carrier that this leaves free. On a k-mesh of 6×6×6, through Γ, the best form's forces were large, so it was relaxed again there.", "site": "C site, beside 4 Si", "point_group": "-43m", "keeps_the_site's_symmetry": true, "dopant's_move_ang": 0.0, "bonds_ang": ["Si 2.302", "Si 2.302", "Si 2.302", "Si 2.302"], "the_replaced_atom's_bonds_ang": ["Si 1.887", "Si 1.887", "Si 1.887", "Si 1.887"], "atoms_near_the_dopant_ang": ["Sb 0.000 0.000 0.000", "Si -1.329 1.329 1.329", "Si -1.329 -1.329 -1.329", "Si 1.329 1.329 -1.329", "Si 1.329 -1.329 1.329", "C 2.242 2.242 0.004", "C -2.242 -2.242 0.004", "C 2.242 0.004 2.242", "C -0.004 -2.242 2.242", "C -2.242 0.004 -2.242", "C -0.004 2.242 -2.242", "C 0.004 2.242 2.242", "C -2.242 -0.004 2.242", "C -2.242 2.242 -0.004", "C 0.004 -2.242 -2.242", "C 2.242 -0.004 -2.242", "C 2.242 -2.242 -0.004", "Si 1.092 3.286 1.092", "Si -3.286 -1.092 1.092", "Si 1.092 1.092 3.286", "Si -1.092 -1.092 3.286", "Si -3.286 1.092 -1.092", "Si -1.092 3.286 -1.092", "Si 1.092 -1.092 -3.286", "Si 1.092 -3.286 -1.092", "Si 3.286 -1.092 -1.092", "Si 3.286 1.092 1.092", "Si -1.092 -3.286 1.092", "Si -1.092 1.092 -3.286"]}, "lattice_strain": {"method": "r²SCAN in VASP 6.6.1 (our patched build): the doped cell's stress, less the undoped cell's and corrected for the plane waves' cutoff and the forces left on its atoms, over the host's stiffness. This is the strain that would free the cell, to first order, averaged over the dopant's orientations. It includes the free carriers' own effect. The bands below are at the undoped lattice, and the gap's further change is the undoped host's under this strain, in r²SCAN.", "known_error": "Against measured lattices, for 17 dopants in Si, Ge, diamond, GaAs, GaSb and two oxides, the median error in the strain over the dopants' density was 0.25 Å³, or 9%, with every sign right, which passed our check. In those oxides, Nb's in SrTiO₃ was 1% too large, and Sn's in In₂O₃ 37% too small. It has no layered host.", "mean_linear_strain_percent": 0.565, "linear_strain_over_the_dopants'_density_ang3": 7.48, "gap's_further_change_eV": 0.011}, "bands": {"method": "Each method is a self-consistent run in VASP 6.6.1 (our patched build) on the structure above, with a Gaussian smearing of 0.08 eV and no spin–orbit coupling. Our own script unfolds its orbitals by projecting them on the host's Bloch states. A doped cell's band edge is where most of the weight of the host's edge state has gone, so the dopant's own states may lie in the gap beyond it. Where the dopant splits degenerate states, an edge or valley is the mean of those that fold onto one k-point of the cell. Changes are from the same cell with no dopant, and an edge's own shift is against the mean potential at the cores of the host's atoms beyond the dopant's neighbours. A share on an atom is that of the weight within all the atoms' spheres. Carriers count as free where over half of their orbital (or 35%, if that gives a whole number of them) lies on the host's few states nearest the edge, or nearly all on its nearest dozen, and the edge itself holds some. Two filled orbitals that share one such state evenly count as one. The plane waves reach 430 eV, with the PAW files C_GW, Sb_GW and Si_GW. The undoped host's Fermi surface for that many carriers comes from fine k-meshes of its primitive cell, in the same method, at 0 K, and gives the rigid bands' values. The unfolded band's shift and slope at 2 pairs of k-points then give the values with the dopant, and those with the same carriers in a uniform background in its place. Those points lie away from the array's Bragg planes, on HSE06's surface for the nearest of 0.5, 1, 2 or 3 carriers in the cell. An ordered array also slows an orbital just by mixing in the host's states that it folds nearby, as a random alloy wouldn't. So the slope is divided by that which the same mixture of up to 14 of the nearest would have in the rigid bands. The Fermi level and the edges keep the array's repulsion between those states, except among nearly level ones, whose mean is taken. The optical mass is ne²/ε₀ωp², with ωp unscreened, so a measured plasma edge lies lower by about √ε∞. It has no enhancement by phonons. None of these functionals has the carriers' dynamical screening, which narrows a real doped crystal's gap, and only the hybrid has part of their exchange. The array folds host states near the conduction edge onto each other, and the dopant's self-consistent potential mixes them. The scattering potential is the root-mean-square matrix element between those that first become nearly level, about 0.00 eV from the edge and 1.44 Å⁻¹ apart, times the cell's volume. Where a second band is nearly level at the same wavevector, the mean includes the element with it too, which may be zero by symmetry. In the Born approximation the rate of scattering between them goes as its square. It isn't a mobility, and says nothing of scattering between other states. It's left out where the dopant mixes them strongly with further levels. Levels are from the doped cell's valence edge, and their ranges are over the k-points that were run. The dopant's own are the states with over a quarter of their weight on it, within the energies that were looked at. For these levels, an edge that isn't well defined is taken as the undoped cell's, aligned by the potential at the cores, or, in a cell with no free carriers or partly filled band, as its lowest empty level, if that is higher.", "known_error": "The masses missed our check against measured plasma energies: for 10 pairs of host and dopant, HSE06's median error was 32%, and the meta-GGAs' 19 to 34%. In HSE06, Mo in In₂O₃ got no mass, and counts as a miss. P in Ge was within 1%, Sn in In₂O₃ about 10% too light, C in GaAs 45% too heavy, and Nb in SrTiO₃ 65% too light. Two labs' masses for Al in ZnO themselves differ by a factor of 1.8. The rise of the absorption edge, or of the Fermi level over the valence edge, missed our check: for 10 donors in oxides and GaN, HSE06's was always above the measured one, by a median of 0.24 eV, or 82%, and the meta-GGAs' by 0.23 to 0.29 eV. It had the right order in 39 of the 41 pairs of one lab's samples that differ by over 0.05 eV. The gap's narrowing by carriers missed our check: for Si in β-Ga₂O₃ and Zn in GaAs, HSE06 gave only about 12% of that inferred from measurements, and the meta-GGAs about 5%. In our tests on F in ZnO and Al in Si, a cutoff of 620 eV with finer grids moved the meta-GGAs' change of gap, Fermi level and mass by at most 1%. For Al in 54 atoms of Si, a finer k-mesh moved HSE06's by 3%, 1% and under 1%. The array's shape matters. For 147 dopants in two shapes of cell, scaled to one concentration, r²SCAN's change of gap differed by a median of 0.012 eV (28% of it), and for one in ten by over 0.04 eV, or more than its own size. Between two shapes of cell, for 120 donors and acceptors in r²SCAN, the dopant's effect on the Fermi level differed by a median of 0.006 eV (2% of its depth), and for one in ten by over 0.04 eV (9%). Its effect on the mass differed by under 4% of the mass for nine in ten.", "HSE06, a screened hybrid": {"k_mesh": "2×2×2, through Γ", "spin": "It was run without spin.", "outcome": "Each dopant gives 1 free electron to the host's conduction band, or 7.6×10²⁰ cm⁻³.", "undoped_gap_eV": 2.223, "conduction_edge": {"shift_eV": -0.101, "weight_kept_percent": 98, "on_the_dopant_percent": 2.5, "split_between": [{"shift_eV": -0.324, "weight_percent": 32}, {"shift_eV": 0.005, "weight_percent": 66}]}, "valence_edge": {"note": "It isn't well defined, since the dopant spreads its weight over levels that lie well apart.", "split_between": [{"shift_eV": -0.19, "weight_percent": 59}, {"shift_eV": 0.362, "weight_percent": 38}]}, "free_electrons": {"undoped_in_a_uniform_background": {"gap_change_eV": -0.034, "optical_mass_in_electron_masses": 0.331, "unscreened_plasma_energy_eV": 1.77}, "undoped_with_rigid_bands": {"optical_mass_in_electron_masses": 0.335, "unscreened_plasma_energy_eV": 1.77, "states_at_the_fermi_level_per_eV_cm3": 2.8e+21}}, "band_at_the_fermi_surface": {"slope_over_the_undoped_band's": 1.02, "at_each_pair_of_k_points": [1.02, 1.02], "with_only_the_seven_nearest_put_down_to_the_array": 1.01, "with_the_array's_own_slowing": 1.04, "weight_kept_percent": 85, "on_the_dopant_percent": 3.5, "mostly_in_its_shell": "s", "on_the_replaced_atom_when_undoped_percent": 0.4}, "scattering_potential_for_electrons_eV_ang3": 140.0, "impurity_bands_in_the_gap": [{"mean_eV": 0.25, "range_eV": [0.16, 0.36], "filled_percent": 100, "on_the_dopant_percent": 27, "on_its_neighbours_percent": 11, "can_hold_electrons": 4}], "dopant's_own_levels": [{"shell": "p", "range_at_its_few_k_points_eV": [-0.48, -0.42], "on_the_dopant_percent": 37}, {"shell": "p", "range_at_its_few_k_points_eV": [0.27, 0.36], "on_the_dopant_percent": 28}], "energies_looked_at_eV": [-1.3, 5.6], "notes": ["The dopant's effect on the Fermi level's depth is uncertain, as another method's note shows.", "Its k-mesh is too coarse to give a wide band's mean level or filling, and may part one such band into several entries."]}, "r²SCAN, a meta-GGA": {"k_mesh": "6×6×6, through Γ", "spin": "It was run without spin.", "outcome": "Each dopant gives 1 free electron to the host's conduction band, or 7.6×10²⁰ cm⁻³.", "undoped_gap_eV": 1.72, "conduction_edge": {"shift_eV": -0.072, "weight_kept_percent": 98, "on_the_dopant_percent": 2.5, "split_between": [{"shift_eV": -0.285, "weight_percent": 32}, {"shift_eV": 0.03, "weight_percent": 66}]}, "valence_edge": {"note": "It isn't well defined, since the dopant spreads its weight over levels that lie well apart.", "split_between": [{"shift_eV": -0.188, "weight_percent": 57}, {"shift_eV": 0.333, "weight_percent": 40}]}, "free_electrons": {"undoped_in_a_uniform_background": {"gap_change_eV": -0.006, "optical_mass_in_electron_masses": 0.342, "unscreened_plasma_energy_eV": 1.75}, "undoped_with_rigid_bands": {"optical_mass_in_electron_masses": 0.343, "unscreened_plasma_energy_eV": 1.74, "states_at_the_fermi_level_per_eV_cm3": 2.9e+21}, "rigid_bands'_change_with_spin_orbit_coupling": {"fermi_level's_depth_eV": 0.0, "optical_mass_percent": 0}}, "band_at_the_fermi_surface": {"slope_over_the_undoped_band's": 1.01, "at_each_pair_of_k_points": [1.0, 1.01], "with_only_the_seven_nearest_put_down_to_the_array": 1.0, "with_the_array's_own_slowing": 1.03, "weight_kept_percent": 85, "on_the_dopant_percent": 3.4, "mostly_in_its_shell": "s", "on_the_replaced_atom_when_undoped_percent": 0.4}, "scattering_potential_for_electrons_eV_ang3": 140.0, "impurity_bands_in_the_gap": [{"mean_eV": 0.18, "range_eV": [-0.01, 0.33], "filled_percent": 100, "on_the_dopant_percent": 26, "on_its_neighbours_percent": 10, "can_hold_electrons": 4}], "dopant's_own_levels": [{"shell": "p", "lies": "in the gap", "mean_eV": 0.14, "range_eV": [-0.5, 0.33], "filled_percent": 100, "on_the_dopant_percent": 27}], "energies_looked_at_eV": [-1.3, 5.1], "notes": ["The dopant's effect on the Fermi level's depth is uncertain. Against the uniform background it's -0.06 eV by the sampled k-points, but +0.01 eV by the two cells' own k-meshes, of a depth of 0.37 eV."]}, "TASK, a meta-GGA made for band gaps": {"k_mesh": "6×6×6, through Γ", "spin": "It was run without spin.", "outcome": "Each dopant gives 1 free electron to the host's conduction band, or 7.6×10²⁰ cm⁻³.", "undoped_gap_eV": 1.99, "conduction_edge": {"shift_eV": -0.095, "weight_kept_percent": 98, "on_the_dopant_percent": 2.5, "split_between": [{"shift_eV": -0.344, "weight_percent": 32}, {"shift_eV": 0.025, "weight_percent": 66}]}, "valence_edge": {"note": "It isn't well defined, since the dopant spreads its weight over levels that lie well apart.", "split_between": [{"shift_eV": -0.194, "weight_percent": 58}, {"shift_eV": 0.369, "weight_percent": 39}]}, "free_electrons": {"undoped_in_a_uniform_background": {"gap_change_eV": -0.023, "optical_mass_in_electron_masses": 0.32, "unscreened_plasma_energy_eV": 1.8}, "undoped_with_rigid_bands": {"optical_mass_in_electron_masses": 0.321, "unscreened_plasma_energy_eV": 1.8, "states_at_the_fermi_level_per_eV_cm3": 2.7e+21}}, "band_at_the_fermi_surface": {"slope_over_the_undoped_band's": 1.01, "at_each_pair_of_k_points": [1.0, 1.01], "with_only_the_seven_nearest_put_down_to_the_array": 1.0, "with_the_array's_own_slowing": 1.04, "weight_kept_percent": 82, "on_the_dopant_percent": 3.5, "mostly_in_its_shell": "s", "on_the_replaced_atom_when_undoped_percent": 0.4}, "scattering_potential_for_electrons_eV_ang3": 160.0, "impurity_bands_in_the_gap": [{"mean_eV": 0.22, "range_eV": [0.02, 0.37], "filled_percent": 100, "on_the_dopant_percent": 27, "on_its_neighbours_percent": 10, "can_hold_electrons": 4}], "dopant's_own_levels": [{"shell": "p", "lies": "in the gap", "mean_eV": 0.15, "range_eV": [-0.49, 0.37], "filled_percent": 100, "on_the_dopant_percent": 27}], "energies_looked_at_eV": [-1.3, 5.4], "notes": ["The dopant's effect on the Fermi level's depth is uncertain. Against the uniform background it's -0.07 eV by the sampled k-points, but +0.01 eV by the two cells' own k-meshes, of a depth of 0.38 eV."]}, "LAK, a meta-GGA made for gaps and bonding": {"k_mesh": "6×6×6, through Γ", "spin": "It was run without spin.", "outcome": "Each dopant gives 1 free electron to the host's conduction band, or 7.6×10²⁰ cm⁻³.", "undoped_gap_eV": 2.134, "conduction_edge": {"shift_eV": -0.109, "weight_kept_percent": 98, "on_the_dopant_percent": 2.6, "split_between": [{"shift_eV": -0.371, "weight_percent": 31}, {"shift_eV": 0.016, "weight_percent": 66}]}, "valence_edge": {"note": "It isn't well defined, since the dopant spreads its weight over levels that lie well apart.", "split_between": [{"shift_eV": -0.184, "weight_percent": 59}, {"shift_eV": 0.371, "weight_percent": 37}]}, "free_electrons": {"undoped_in_a_uniform_background": {"gap_change_eV": -0.025, "optical_mass_in_electron_masses": 0.35, "unscreened_plasma_energy_eV": 1.73}, "undoped_with_rigid_bands": {"optical_mass_in_electron_masses": 0.351, "unscreened_plasma_energy_eV": 1.72, "states_at_the_fermi_level_per_eV_cm3": 3e+21}}, "band_at_the_fermi_surface": {"slope_over_the_undoped_band's": 1.01, "at_each_pair_of_k_points": [1.01, 1.02], "with_only_the_seven_nearest_put_down_to_the_array": 1.0, "with_the_array's_own_slowing": 1.05, "weight_kept_percent": 79, "on_the_dopant_percent": 3.8, "mostly_in_its_shell": "s", "on_the_replaced_atom_when_undoped_percent": 0.4}, "scattering_potential_for_electrons_eV_ang3": 170.0, "impurity_bands_in_the_gap": [{"mean_eV": 0.23, "range_eV": [0.04, 0.37], "filled_percent": 100, "on_the_dopant_percent": 27, "on_its_neighbours_percent": 11, "can_hold_electrons": 4}], "dopant's_own_levels": [{"shell": "p", "lies": "in the gap", "mean_eV": 0.14, "range_eV": [-0.44, 0.37], "filled_percent": 100, "on_the_dopant_percent": 27}], "energies_looked_at_eV": [-1.4, 5.5], "notes": ["The dopant's effect on the Fermi level's depth is uncertain. Against the uniform background it's -0.09 eV by the sampled k-points, but -0.01 eV by the two cells' own k-meshes, of a depth of 0.33 eV."]}}, "run_times": ["PBEsol relaxation of a doped cell in VASP, 6 runs (64 atoms): 163 to 220 s each on 8 vCPUs (AMD EPYC).", "r²SCAN relaxation of a doped cell in VASP, 2 runs (64 to 128 atoms): 731 to 1,354 s each on 16 vCPUs (AMD EPYC).", "r²SCAN relaxation of a doped cell in VASP, 2 runs (64 to 128 atoms): 1,073 to 1,801 s each on 32 vCPUs (AMD EPYC).", "r²SCAN bands of the doped cell in VASP, 2 runs (128 atoms): 1,375 to 1,385 s each on 32 vCPUs (AMD EPYC).", "r²SCAN stress of the doped cell in VASP, 2 runs (128 atoms): 1,596 to 2,961 s each on 32 vCPUs (AMD EPYC, Intel Xeon).", "r²SCAN stress of the undoped cell in VASP (128 atoms): 2,043 s on 32 vCPUs (AMD EPYC).", "r²SCAN bands of the undoped cell in VASP (128 atoms): 994 s on 32 vCPUs (Intel Xeon).", "r²SCAN bands of the undoped cell with carriers in a uniform background in VASP (128 atoms): 1,237 s on 32 vCPUs (AMD EPYC).", "TASK bands of the doped cell in VASP (128 atoms): 1,327 s on 32 vCPUs (AMD EPYC).", "TASK bands of the undoped cell in VASP (128 atoms): 1,494 s on 32 vCPUs (AMD EPYC).", "TASK bands of the undoped cell with carriers in a uniform background in VASP (128 atoms): 1,026 s on 32 vCPUs (AMD EPYC).", "LAK bands of the doped cell in VASP (128 atoms): 1,297 s on 32 vCPUs (Intel Xeon).", "LAK bands of the undoped cell in VASP (128 atoms): 1,757 s on 32 vCPUs (AMD EPYC).", "LAK bands of the undoped cell with carriers in a uniform background in VASP (128 atoms): 1,319 s on 32 vCPUs (AMD EPYC).", "HSE06 bands of the doped cell in VASP (128 atoms): 9,983 s on 32 vCPUs (AMD EPYC).", "HSE06 bands of the undoped cell in VASP (128 atoms): 10,121 s on 32 vCPUs (AMD EPYC).", "HSE06 bands of the undoped cell with carriers in a uniform background in VASP (128 atoms): 8,777 s on 32 vCPUs (AMD EPYC)."]}